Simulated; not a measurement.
{"formula": "Li2PbSiSeS3", "space_group": "Cm", "property": "orbital make-up of the electronic states", "method": {"name": "r²SCAN, with Löwdin's projections of the states", "program": "our DFT code", "known_error": "In our tests on 61 crystals, our DFT code and VASP agreed within 0.05 eV on a centre and 1 point on a share nine times in ten, but another choice of orbitals often changes a share by 10 to 60% of itself, and typically moves a centre by 0.1 eV, or by 0.3 for an early metal's d and 0.7 for a metal's p."}, "notes": ["Our DFT code projects the states on free atoms' orbitals, made orthogonal by Löwdin's method, and our own script averages over energy, so counts and shares are approximate.", "A shell's centre is the mean energy of the middle 80% of its filled states, over all its element's atoms, and its marks are the means around their 10% and 90% points. Its count includes its share of the bonds, so a formally empty shell has one too.", "Energies are from the valence-band top, and states are counted down to −17 eV. A shell may have gaps between its marks, so its centre is a mean and needn't be a level. Weight in a distant band can pull a mark far out, and the centre too.", "The shares of the highest filled and the lowest empty state are means over any states that are degenerate with them. Those within 0.3 eV can differ, since a flatter band nearby can outweigh that state.", "The rest of the states lies in shells that aren't named, such as most elements' outer s, or in no orbital, as between the atoms. Most metals' empty p shells aren't projected on, so their neighbours' counts and shares take in part of that weight.", "These states are calculated without spin–orbit coupling, which would split Pb 6p and Se 4p.", "The remaining notes are on the crystal's structure and ground state.", "The gap in r²SCAN is typically 20 to 30% too narrow, by our tests.", "With spin–orbit coupling a gap in r²SCAN is usually too narrow, so it needn't be nearer the real one than the gap without."], "structure": {"cell": {"a": 7.922, "b": 9.161, "c": 6.066, "beta": 129.62}, "sites": [["Li", "4b", 0, 0.2417, 0], ["Pb", "2a", 0.5013, 0, 0.521], ["Si", "2a", 0.9707, 0, 0.4809], ["Se", "2a", 0.3316, 0, 0.8786], ["S", "2a", 0.9397, 0, 0.1056], ["S", "4b", 0.3229, 0.3094, 0.4926]], "relaxed_in": "r²SCAN", "starting_structure": "a calculated one from the Open Quantum Materials Database"}, "values": {"filled_shells": {"Pb 6s": {"electrons_per_atom": 1.9, "centre_eV": -7.09, "lower_mark_eV": -8.2, "upper_mark_eV": -1.9}, "Pb 6p": {"electrons_per_atom": 1.4, "centre_eV": null, "lower_mark_eV": null, "upper_mark_eV": -1.2}, "Si 3p": {"electrons_per_atom": 2.2, "centre_eV": null, "lower_mark_eV": null, "upper_mark_eV": -2.7}, "Se 4p": {"electrons_per_atom": 4.8, "centre_eV": -1.8, "lower_mark_eV": -4.7, "upper_mark_eV": -0.5}, "S 3p": {"electrons_per_atom": 4.9, "centre_eV": -2.25, "lower_mark_eV": -5.0, "upper_mark_eV": -0.7}}, "shares_within_0.3_eV_of_the_valence_band_top_percent": {"S 3p": 50, "Se 4p": 41, "Pb 6s": 5, "Pb 6p": 1, "the rest": 2}, "shares_within_0.3_eV_of_the_conduction_band_bottom_percent": {"Pb 6p": 70, "Si 3p": 5, "S 3p": 5, "Se 4p": 2, "the rest": 17}, "shares_of_the_highest_filled_state_percent": {"S 3p": 49, "Se 4p": 40, "Pb 6s": 9, "the rest": 1}, "shares_of_the_lowest_empty_state_percent": {"Pb 6p": 78, "Si 3p": 5, "S 3p": 3, "the rest": 15}}, "ground_state": {"method": "r²SCAN", "program": "our DFT code", "energy_above_hull_meV_per_atom": 24, "magnetic_order": "none"}, "notes_on_the_results": {"notes": ["Part of Pb 6p lies far down, among the s bands, which pull its lower mark down to −10.9 eV, and can pull its centre too, which comes out at −3.37 eV, so neither is given as a value.", "Part of Si 3p lies far down, among the s bands, which pull its lower mark down to −12.4 eV, and can pull its centre too, which comes out at −6.50 eV, so neither is given as a value."]}, "run_times": {"this_property": ["Our DFT code, r²SCAN single point with density of states (8 atoms, 150 k-points, 1,452-point k-mesh for the density of states): 46 s on 16 vCPUs (Intel Xeon)."]}}